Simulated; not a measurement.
{"formula": "HfZr2Fe3", "space_group": "P4/mmm", "property": "Bader charges", "method": {"name": "r²SCAN, with Bader's analysis of the density", "program": "our DFT code", "known_error": "In our tests on over 100 crystals, our DFT code's and VASP's mean charges of an element differed by 0.01 e in the median, and by about 0.3 e at most, in perchlorates, where our DFT code's match a calculation with all the electrons."}, "notes": ["A Bader charge is not an oxidation state: in a salt it's usually smaller, and in an alloy it also counts how the atoms share the space.", "Our own script averages the atoms' charges, and gives any maximum of the density on a bond between two like atoms of a non-metal or metalloid to those atoms.", "Electrons between the atoms, as in an electride, count as an atom's unless the density has a maximum there.", "The values leave out spin–orbit coupling.", "The remaining notes are on the crystal's structure and ground state.", "r²SCAN puts the magnetic metals Cr, Fe and Co too low in energy beside many of their compounds, so one that has been made can seem unstable, most of all where that element is among its competing phases.", "r²SCAN can give a metal moments that are too large, or that the real one lacks, and can choose the wrong order."], "structure": {"cell": {"a": 3.182, "c": 9.413}, "sites": [["Hf", "1a", 0, 0, 0], ["Zr", "2g", 0, 0, 0.3321], ["Fe", "1d", 0.5, 0.5, 0.5], ["Fe", "2h", 0.5, 0.5, 0.1645]], "relaxed_in": "r²SCAN", "starting_structure": "a calculated one from the Alexandria database"}, "values": {"mean_charges_e": {"Hf": 1.24, "Zr": 1.24, "Fe": -1.24}, "mean_basin_volumes_Å3": {"Hf": 14.2, "Zr": 14.2, "Fe": 17.6}}, "ground_state": {"method": "r²SCAN", "program": "our DFT code", "energy_above_hull_meV_per_atom": 118, "magnetic_order": "antiferromagnetic"}, "run_times": {"this_property": ["Our DFT code, r²SCAN single point with Bader charges (12 atoms, 512 k-points, spin-polarised): 40 s on 16 vCPUs (AMD EPYC)."]}}